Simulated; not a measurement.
{"fragment": "Cl", "formula": "Cl", "covered_by": "iPr-amd*, 2 in the cell, or 1.3 a nm²", "abbreviations": {"iPr-amd": "N,N'-diisopropylacetamidinate, C8H17N2"}, "face": "CoSi₂(111)", "about": "Part of a network of reactions for the thermal atomic layer deposition of CoSi2 on itself. The slab was cut from the crystal at rev-vdW-DF2's lattice (a = 5.349 Å), and is 10.7 Å thick, with its lowest 50% of atoms held and Si outermost. In rev-vdW-DF2 it had the lowest surface energy of 18 endings of 9 low-index faces that aren't polar, each in its smallest cell, at chemical potentials midway between those of the film's equilibria with its two neighbouring solids. In rev-vdW-DF2's tests of this slab with Cl, CO and an adatom, a finer k-mesh than the energies' moved an energy of adsorption by up to 0.02 eV (1.6%), a wider cell (where the site was the same) by 0.01 eV (1.2%), and more held layers by 0.09 eV (7.5%), where the percentages are of those energies' mean size.", "method": "Plane-wave PAW DFT in our DFT code. rev-vdW-DF2 made the structures and vibrations, from starts that learned potentials proposed, and r²SCAN+rVV10, optB88-vdW and RPBE are single points on those structures. optB88-vdW is close kin to rev-vdW-DF2, so their agreement shows little. RPBE has no dispersion, so it binds large fragments too weakly, to the slab and to each other. A star marks what is adsorbed. Energies are electronic, with no zero-point energy unless they say so. PET-MAD ran with D3 dispersion. The slab is Co48Si96, with its lowest 72 atoms held, in a cell of 1.49 nm² by 27.5 Å, with a dipole correction. Its k-mesh is 2×2 shifted for structures and 3×3 shifted for energies, which are extrapolated from a Gaussian smearing of 0.2 eV. Each energy had a search for lower electronic states. rev-vdW-DF2's also tested for a magnet, and the other methods have spin only where it found one. In a bond or a structure the slab's atoms are marked (s) and the layer's (l), and z is from the slab's highest atom under the layer alone. Atoms count as bonded within 1.22 times the sum of their covalent radii plus 0.1 Å, and hollows of different stacking aren't told apart. Wavenumbers are with the slab held still, so by the reduced mass the stretch of a bond to one of its atoms is too low, by up to about half where that atom is much the lighter. The layer is held still too, so the stretch of a heavy atom's bond to one of its light atoms can be several times too low. The layer's copies are spectators, and whatever the equation names is added to them. Every structure has that same count, which stay whole on the slab but are arranged anew, and its energy is taken against the layer alone, as its own search arranged it, which needn't be the lowest way. What is added can squeeze the spectators into the rest of a small cell, which can cost more than on a wide face at this coverage. Only a metal atom that is added, bare or in a complex, may bond to spectators, and not if one of its ligands is their like. Any other bond to one counts as another species, and so as another step. Whether such a layer would form, or last at a process's temperature, isn't tested here.", "the_layer_alone_in_rev-vdW-DF2": {"copies_by_their_bonds": {"N to 1 Co; N to 1 Si": 2}}, "known_errors": ["Against 9 binding energies of H, O and small molecules on Ru, Rh and Ir, derived from measurements, the mean absolute error was 0.33 eV (29% of the mean size) in rev-vdW-DF2, 0.49 (43%) in r²SCAN+rVV10, 0.33 (29%) in optB88-vdW and 0.29 (25%) in RPBE. In rev-vdW-DF2, all of them were too strong. RPBE's error is mostly that of NH₃ and two alkanes, which it binds too weakly or not at all. In rev-vdW-DF2, 7 differences between them of over 0.2 eV (0.61 on average) were 25% off, and 100% had the right sign. So rev-vdW-DF2 missed our pass mark (0.2 eV and 25%, with differences under 50% off and 85% right in sign). Trends between faces are barely tested. No measured case had a halogen, a precursor or a large ligand, or was on Mo or a compound.", "That check is of clean faces. Among spectators only two values were checked, water's binding among O on Ru and CO's barrier to burning among O on Rh (with 0.44 of a layer, against the measured 0.5), and the mean absolute error was 0.18 eV (20% of the mean size) in rev-vdW-DF2, 0.33 (37%) in r²SCAN+rVV10, 0.18 (21%) in optB88-vdW and 0.27 (30%) in RPBE. These are too few for a pass.", "A lower arrangement may exist. A fragment that is no step's reactant has seldom had such a start.", "Of 161 random states and tops on covered faces, a search twice as long from another seed found one lower by over 0.1 eV for 29 (18%), by 1.12 eV at most, and only a higher one for 25. It found one for 1 of the 2 that had none.", "In 14 random cases with no spin in the narrower cells, VASP's r²SCAN+rVV10 gave the saddles' heights over their two ends within 0.008 eV of this program's on average (1.0% of their mean size), and 0.04 eV at worst."], "search": "The learned potential PET-MAD relaxed 68 starts, and then 32 changes to the lowest. Another learned potential relaxed the lowest again. DFT relaxed 4 of the proposed structures.", "reaction": "Cl(g) → Cl*", "its_energy_eV": {"covered": {"rev-vdW-DF2": -3.39, "r²SCAN+rVV10": -3.44, "optB88-vdW": -3.41, "RPBE": -2.85, "range": "0.59 eV, 18% of their mean size (0.05 eV without RPBE)", "signs": "agree"}, "clean": {"rev-vdW-DF2": -3.22, "r²SCAN+rVV10": -3.37, "optB88-vdW": -3.16, "RPBE": -2.75}}, "rise_from_the_clean_face_eV": {"rev-vdW-DF2": -0.17, "r²SCAN+rVV10": -0.07, "optB88-vdW": -0.25, "RPBE": -0.1, "range": "0.18 eV, 122% of their mean size (0.18 eV without RPBE)", "signs": "agree"}, "in_rev-vdW-DF2": {"bonded": "Cl to 1 Si", "bonded_on_the_clean_face": "Cl to 1 Co and 1 Si", "bonds_to_the_slab_Å": {"Cl1–Si(s)": [2.18]}, "bader_charge_e": -0.74, "work_function_eV": {"the_layer_alone": 3.42, "with_it": 3.59}, "to_the_nearest_spectators_Å": ["Cl1–H(l) 2.78", "Cl1–H(l) 3.53"], "structure_Å": "Cl1 0.00 0.00 2.12; Si(s) -0.47 0.01 -0.01; H(l) -2.12 -1.32 3.34; H(l) -0.28 -3.49 2.56"}, "notes": ["Some of the clean face's values are from a cell of another width."], "run_times": ["a search for a fragment's layers with the learned potential PET-MAD (279 atoms): 5,493 s on 16 vCPUs (AMD EPYC).", "anneals by molecular dynamics, and relaxations with a learned potential, and not DFT (198 atoms): 154 s on one shared H100.", "relaxations with a learned potential, and not DFT, 2 runs (198 to 199 atoms): 1 to 2 s each on one shared H100.", "rev-vdW-DF2 relaxation of a slab in our DFT code, 9 runs (198 to 199 atoms): 134 to 551 s each on 16 vCPUs (AMD EPYC, Intel Xeon).", "rev-vdW-DF2 single point on a slab in our DFT code, with a search for lower electronic states, 4 runs (198 to 199 atoms): 65 to 1,422 s each on 16 vCPUs (AMD EPYC, Intel Xeon).", "a search for a fragment's poses with the learned potential PET-MAD (145 atoms): 85 s on 16 vCPUs (AMD EPYC).", "a search for a fragment's poses among spectators with the learned potential PET-MAD (199 atoms): 621 s on 16 vCPUs (AMD EPYC).", "r²SCAN+rVV10 single point on a slab in our DFT code, with a search for lower electronic states, 2 runs (198 to 199 atoms): 283 to 375 s each on 16 vCPUs (AMD EPYC).", "optB88-vdW single point on a slab in our DFT code, with a search for lower electronic states, 2 runs (198 to 199 atoms): 93 to 123 s each on 16 vCPUs (AMD EPYC).", "RPBE single point on a slab in our DFT code, with a search for lower electronic states, 2 runs (198 to 199 atoms): 65 to 67 s each on 16 vCPUs (AMD EPYC).", "rev-vdW-DF2 force constants of an adsorbate by finite differences in our DFT code (199 atoms): 206 s on 16 vCPUs (AMD EPYC)."]}